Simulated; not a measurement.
{"formula": "MgO2", "space_group": "Pa-3", "property": "band gap's change with temperature", "method": {"name": "the non-adiabatic theory of Allen, Heine and Cardona, with r²SCAN's electrons and harmonic phonons from displaced atoms in a supercell, and a learned potential's thermal expansion", "program": "VASP 6.6.1, with our DFT code for the Born charges, the electronic permittivity and the expansion's effect on the gap; UPET 0.3.1 for the learned potentials; phonopy 4.13.0 to test the phonons; and our own scripts for the force constants, the longest polar waves, Fröhlich's estimate and the expansion", "known_error": "In our tests on tetrahedral group IV, III–V and II–VI semiconductors, 12 slopes near 300 K were typically 12% off measurement, mostly too gentle, and 15 zero-point shifts 40% off (most against the values in Miglio et al., arXiv:2011.12765), mostly too large in size, but other crystals may err far more: in LiH the method missed nearly all of the gap's measured fall from 0 to 300 K."}, "notes": ["Each shift, and each change of the cell, is from the static crystal, whose atoms are at rest. A band edge's shift is positive upward in energy. The edges' wave vectors are the ground state's, and a real or warm crystal may order its valleys otherwise. Excitons, spin–orbit coupling and the phonons' anharmonicity are left out.", "The thermal expansion is by the quasi-harmonic approximation to first order, in the learned potential PET-OMAD, on a structure that the potential relaxed and DFT didn't. Its strains are put on the cell that is given, and DFT gives their effect on the gap.", "Such potentials' expansions are typically 10 to 20% off measurement, and sometimes far more.", "The phonons were calculated in one supercell, of 96 atoms and with one wave vector for its electrons, and interpolated to a mesh of 16×16×16, with a correction for longer polar waves.", "A broadening of the levels by 20 meV leaves the polar phonons' part of the slope unsure by about 20%, and usually too steep.", "Fröhlich's binding, αħω, is what the field of the polar phonons alone would give a carrier at its band edge, and is only for comparison. Its mass is the square of the mean of √m over directions and over the edge's bands, a polar phonon's energy from the edge.", "A band edge's k is in the reciprocal vectors of the cell that is given.", "The gap at 300 K is the ground state's gap plus the shift, so it has that gap's error.", "The remaining notes are on the crystal's structure and ground state.", "The gap in r²SCAN is typically 20 to 30% too narrow, by our tests."], "caution": "Some of these results are doubtful; see the notes after them.", "structure": {"cell": {"a": 4.834}, "sites": [["Mg", "4a", 0, 0, 0], ["O", "8c", 0.4112, 0.4112, 0.4112]], "relaxed_in": "r²SCAN", "starting_structure": "a calculated one from the Materials Project"}, "values": {"slope_at_300_K_meV_per_K": -1.27, "zero_point_shift_meV": -1967, "shift_at_300_K_meV": -2110, "change_from_0_to_300_K_meV": -143, "band_gap_at_300_K_in_r²SCAN_eV": 2.58, "by_vibrations_at_a_fixed_lattice": {"slope_at_300_K_meV_per_K": -1.17, "zero_point_shift_meV": -1925, "shift_at_300_K_meV": -2053}, "by_thermal_expansion": {"slope_at_300_K_meV_per_K": -0.1, "zero_point_shift_meV": -42, "shift_at_300_K_meV": -57}, "valence_edge_at_a_fixed_lattice": {"at": "Γ", "slope_at_300_K_meV_per_K": 0.37, "zero_point_shift_meV": 437, "shift_at_300_K_meV": 483}, "conduction_edge_at_a_fixed_lattice": {"at": "a point near k = (0.23, 0.23, 0.23)", "slope_at_300_K_meV_per_K": -0.8, "zero_point_shift_meV": -1488, "shift_at_300_K_meV": -1571}, "frohlich_coupling": {"hole": 5.6, "electron": 4.8}, "frohlich_binding_meV": {"hole": 402, "electron": 342}, "frohlich_mass_m_e": {"hole": 4.6, "electron": 3.3}, "mean_electronic_permittivity": 2.8, "mean_static_permittivity": 6.2, "mean_polar_phonon_meV": 72, "mean_phonon_meV": 53, "rms_displacement_along_one_axis_pm": {"O": {"0 K": 5.3, "300 K": 7.0}, "Mg": {"0 K": 4.8, "300 K": 6.8}}, "volume_change_in_a_learned_potential_percent": {"0 K": 1.19, "300 K": 1.63}}, "measured": ["Measured on MgO2 (Pa-3): optical gap 4.41 eV (nanostructure, UV-Vis absorption)."], "ground_state": {"method": "r²SCAN", "program": "our DFT code", "energy_above_hull_meV_per_atom": 121, "band_gap_eV": 4.69, "magnetic_order": "none"}, "notes_on_the_results": {"notes": ["The zero-point shift is larger than 1.5 eV, far beyond any that we have tested, so it's doubtful.", "A second learned potential, PET-MAD, gives its own expansion, likewise of a structure that it relaxed, which moves the gap by −42 meV at 0 K and −57 meV at 300 K, with a slope of −0.103 meV/K.", "Halving that mesh moves the shifts at 0 and 300 K by 1 and 2 meV, and the slope by 0.00 meV/K.", "A hole couples so strongly that it may well trap itself, which this theory leaves out.", "In VASP's runs for the vibrations, the gap between the wave vectors of the ground state's edges is 4.56 eV before any shift."]}, "run_times": {"this_property": ["Our DFT code, r²SCAN single point, 8 runs (12 atoms): from 2 s (5×5×5 k-mesh) to 8 s (432 k-points) on 4 vCPUs, summing to 46 s.", "Our DFT code, r²SCAN DFPT permittivity and Born charges with their ground state (12 atoms, 5×5×5 k-mesh): 43 s on 4 vCPUs (AMD EPYC).", "The learned potential PET-OMAD, relaxation, and quasi-harmonic phonons in supercells (12-atom unit cell): 67 s on 4 vCPUs (AMD EPYC).", "Our DFT code, r²SCAN single point with band energies, 7 runs (12 atoms, 5×5×5 k-mesh, bands at 35 k-points): 3 to 8 s each on 4 vCPUs, summing to 43 s.", "The learned potential PET-MAD, relaxation, and quasi-harmonic phonons in supercells (12-atom unit cell): 1.9 min on 4 vCPUs (AMD EPYC)."]}}